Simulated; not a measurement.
{"step": "a step that breaks In1–As9 and F257–H258 and forms In1–O110, In8–H258 and Al183–F257, which the search gave in place of In• + HF → In–F + H", "site": "a dangling bond on In, backed by two As and one O", "place": "0.7 Å into the InAs from interface 2, the lower cation-terminated (001) face of InAs under Al₂O₃", "stack": "Al₂O₃ on In-terminated InAs(001)", "model": "The clean cell has 256 atoms and is 12.2 × 12.2 Å in the plane. It repeats 16 Å of InAs and 13 Å of amorphous Al₂O₃, with no vacuum. The cell is a periodic stack of 16 Å of InAs(001), at its own r²SCAN lattice in the plane, and 13 Å of amorphous Al₂O₃, of about 3.2 g/cm³. The channel's two faces have 34 In–O and 2 In–H bonds. The film has just enough oxygen to close every shell. The learned potentials NEP89 and PET-MAD melted the film and cooled it over about 140 ps, with restraints that kept the faces' chosen bonds, the layers and a small dipole, and kept it from crystallising. It was chosen from several such quenches for a clean gap and a weak field in the channel, in r²SCAN. r²SCAN made and undid 24 defects in it, to let it settle, and relaxed its atoms and its period. A real interface has many local structures, and this is only one model.", "method": "Plane-wave PAW DFT in our DFT code, with waves that fade out about a cutoff of 510 eV and end at 561, the one k-point (¼, ¼, ¼) and 0.01 eV of Gaussian smearing. A model of springs sketched routes for this step, with its possible partners and the sides from which they meet. PET-MAD and another learned potential followed those, and proposed 5 routes. The meta-GGA r²SCAN took a single point at each one's top, and relaxed the ends of the lowest 3, with all atoms free in a fixed lattice. It ran a climbing-image nudged elastic band of five inner images on 1 of them. The screened hybrid HSE06 then relaxed that route's ends and band again. The values in the double range-separated hybrid HISS and the long-range corrected hybrid LC-ωPBE are single points on HSE06's structures. The values in r²SCAN+rVV10 and the GGA RPBE are single points on r²SCAN's structures. The periodic images of each stage's fitted dipole are removed by this study's own model of layered dielectrics. Every functional's start, top and end were solved with a search for lower electronic states. This is one step at one site of one model, and another mechanism can be lower. The energies have no vibrations, tunnelling or temperature.", "known_errors": "Against 10 measured activation energies of H₂'s reaction with dangling bonds and of the H's loss, with zero-point terms, HSE06 was 0.35 eV off on average (16% of their size). That missed our marks, but beat predicting no change between like cases. The others' mean misses were: HISS 0.36 eV (17%), r²SCAN 0.39 eV (18%). At the Si and Ge of a channel, its barriers counted from H₂ in the gas were on average 0.33 eV too low (21%), and its energies to free an H atom 0.48 eV too high (18%). Some of the measured barriers count from H₂ dissolved in the oxide, which could move that first error by 0.1 eV (6%) either way. Those are all in Si, SiGe, SiC or SiO₂, and no other material's, passivant's or step's energy was checked. In 162 cases drawn at random, a wider search from another seed found a top over 0.1 eV lower in r²SCAN for 11, by up to 1.05 eV (65% of its barrier). In 124 cases, VASP's r²SCAN barrier on the same structures differed by 0.01 eV on average (0.9%). A site alone was relaxed once from the clean stack's structure, with no search for lower forms. ", "notes": ["The path was begun for the named step, so a more direct one between these ends can be much lower.", "In HSE06 and r²SCAN the H that is given off ends bonded to In8, and not as a free atom.", "The two paths differ in whether In8–H258 changes, so some of the functionals' spread may come from that.", "In HSE06, HISS, r²SCAN, r²SCAN+rVV10 and RPBE the end has a hole in the stack's own bands, or on atoms further from the site. Its energy then may depend on this thin cell, so no barrier or reaction energy uses it.", "In LC-ωPBE the end has spin or a change of bonds elsewhere in the stack. Its energy then depends on this thin cell, so no barrier or reaction energy uses it."], "conventions": "The reaction energy is the end's less the start's. Each is this route's own local minimum, with the reactants or the products side by side, and their lowest form can lie well under it. Atoms keep their numbers in the clean stack, but for added ones and the site's own H, which follow those, and z runs across the layers. Each near atom is given in one periodic image, so a bond may cross the cell's edge. An IAO charge is an atom's charge in our DFT code's intrinsic atomic orbitals.", "bonds_in_HSE06": {"broken": ["In1–As9", "F257–H258"], "formed": ["In1–O110", "In8–H258", "Al183–F257"]}, "barrier_eV": {"HISS": 0.24, "r²SCAN": 0.07, "r²SCAN+rVV10": 0.07, "RPBE": 0.06}, "eV over the neutral dangling bond alone and HF in the gas": {"start": {"HSE06": 1.05, "HISS": 0.95, "LC-ωPBE": 0.86}, "top": {"HSE06": 1.24, "HISS": 1.19, "LC-ωPBE": 1.05}}, "eV over the neutral passivated site alone and a free H atom": {"top": {"HSE06": 0.07}}, "agreement_of_the_functionals": {"spread_of_the_barrier": "0.18 eV, or 95% of HSE06's barrier"}, "paths": {"HSE06": {"distance_along_it_angstrom": [0.0, 0.53, 0.98, 1.48, 1.95, 2.54, 2.79], "uncorrected_energy_eV": [0.0, -0.04, -0.16, -0.31, -0.33], "lengths_angstrom": {"In1–As9": [2.95, 2.99, 3.04, 3.27, 3.5, 3.45, 3.49], "In1–O110": [3.07, 2.95, 2.88, 2.55, 2.36, 2.42, 2.38], "In8–F257": [3.12, 3.17, 3.47, 3.56, 3.52, 3.34, 3.27], "In8–H258": [2.21, 1.89, 1.7, 1.7, 1.71, 1.69, 1.69], "Al183–F257": [2.35, 2.17, 2.0, 1.97, 1.97, 1.97, 1.97], "F257–H258": [0.98, 1.31, 1.84, 2.08, 2.3, 2.52, 2.63]}}, "r²SCAN": {"distance_along_it_angstrom": [0.0, 0.4, 0.79, 1.3, 1.51, 1.92, 2.16], "uncorrected_energy_eV": [0.0, 0.08, -0.16, -0.59, -0.61], "lengths_angstrom": {"In1–As9": [2.95, 3.02, 3.06, 3.19, 3.24, 3.34, 3.4], "In1–O110": [2.97, 2.81, 2.76, 2.59, 2.53, 2.43, 2.39], "In8–F257": [3.11, 3.13, 3.38, 3.43, 3.39, 3.28, 3.22], "Al183–F257": [2.3, 2.17, 2.02, 1.96, 1.97, 1.97, 1.97], "F257–H258": [1.02, 1.25, 1.74, 2.08, 2.2, 2.46, 2.58]}}}, "hydrogen's_vibrations_in_r²SCAN": {"moving_atoms_with_all_others_held": ["H258"], "harmonic_modes_per_cm": {"start": [562, 618, 2153], "top": ["353i", 646, 664], "end": [543, 672, 1893]}, "zero_point_energy_to_add_eV": {"barrier": {"H": -0.125, "D": -0.089}, "reverse_barrier": {"H": -0.111, "D": -0.079}, "reaction_energy": {"H": -0.014, "D": -0.01}}}, "electrons_in_HSE06": {"gap of InAs, eV": 0.25, "start": {"iao_charges": {"F257": -0.36, "H258": 0.4, "In8": 0.4}, "hirshfeld_spins": {"As13": 0.14, "H258": 0.08, "As16": 0.07}, "localised orbitals over the valence edge of InAs": [{"eV": 0.31, "spin": "up", "filling": 1.0, "largest_shares": {"In8": 0.21, "As13": 0.17, "H258": 0.15, "As16": 0.08}}]}, "top": {"iao_charges": {"F257": -0.42, "In8": 0.52}, "hirshfeld_spins": {"In8": 0.21, "H258": 0.16, "F257": 0.09}, "localised orbitals over the valence edge of InAs": [{"eV": 0.86, "spin": "down", "filling": 0.0, "largest_shares": {"As13": 0.22, "In8": 0.14, "F257": 0.04}}]}, "end": {"iao_charges": {"F257": -0.49, "H258": -0.14, "In8": 0.59}, "hirshfeld_spins": {"As9": 0.04, "As27": 0.03, "As25": 0.03, "As26": 0.03}}}, "ends_in_HSE06": {"start": [{"atom": "F257", "bonds_angstrom": {"H258": 0.984, "Al139": 2.173}, "bond_angles_degrees": [107.4]}, {"atom": "H258", "bonds_angstrom": {"F257": 0.984}}, {"atom": "In8", "bonds_angstrom": {"O103": 2.126, "As16": 2.574, "As13": 2.719}, "bond_angles_degrees": [92.7, 111.1, 118.5]}], "end": [{"atom": "F257", "bonds_angstrom": {"Al139": 1.936, "Al183": 1.971, "In5": 2.218}, "bond_angles_degrees": [94.5, 99.6, 126.7]}, {"atom": "H258", "bonds_angstrom": {"In8": 1.693}}, {"atom": "In8", "bonds_angstrom": {"H258": 1.693, "O103": 2.139, "As16": 2.615, "As13": 2.633}, "bond_angles_degrees": [88.5, 100.0, 107.6, 114.3, 121.5, 123.1]}]}, "near_atoms_in_HSE06_angstrom": {"start": {"H258": [0.08, -0.23, -0.15], "F257": [-0.58, -0.89, -0.46], "In8": [0.76, 1.44, 1.12], "O138": [1.82, -1.55, -0.56], "As13": [-0.75, -0.3, 2.57], "O165": [-1.02, 0.14, -2.56], "Al139": [0.49, -2.72, -0.91], "Al183": [-2.51, -0.49, -1.75], "In5": [-2.12, -1.98, 1.08], "Al182": [2.71, -0.53, -1.7], "O102": [-3.2, -0.11], "O202": [0.54, 2.52, -2.0], "O103": [-0.15, 3.24, 0.43], "O109": [-0.61, -3.26], "Al142": [0.1, -0.91, -3.46], "O219": [-0.04, -2.51, -2.63], "O242": [3.16, 1.16, -1.44], "O218": [1.85, -0.4, -3.21], "O124": [-2.55, -2.3, -1.82], "Al160": [2.23, 2.36, -2.5], "Al248": [0.91, 4.08, -0.76], "As16": [2.41, 2.72, 2.64], "In1": [3.69, -2.53], "O110": [1.41, -4.24, -0.88], "As9": [5.28, -0.65, 1.9]}, "top, those over 0.1 Å from the start": {"H258": [0.0, 0.0, 0.0], "F257": [-0.7, -0.99, -0.49], "In8": [0.62, 1.42, 1.08], "As16": [2.36, 2.63, 2.53]}, "end, those over 0.1 Å from the start": {"H258": [1.04, 0.71, -0.5], "F257": [-0.85, -1.11, -0.55], "In8": [0.62, 1.35, 1.01], "Al139": [-2.61, -0.88], "Al183": [-2.38, -0.56, -1.65], "O202": [0.54, 2.66, -2.08], "O109": [-0.63, -3.4, 0.41], "As16": [2.32, 2.63, 2.54], "In1": [3.34, -2.88, 0.01], "O110": [1.49, -4.11, -0.87]}}, "other_routes_in_r²SCAN": ["Its start relaxed to the end's bonds, or most of the way.", "Its start relaxed to the end's bonds, or most of the way."], "run_times": ["r²SCAN relaxation in our DFT code (256 atoms): 126 s on 16 vCPUs (AMD EPYC).", "r²SCAN single point with a search for lower states in our DFT code, 5 runs (256 to 257 atoms): 113 to 502 s each on 32 vCPUs (AMD EPYC, Intel Xeon).", "sketches of the reaction's routes from a model of springs: 4 s on 2 vCPUs (AMD EPYC).", "searches for saddles and their ends with a learned potential, and not DFT (257 atoms): 106 s on one shared H100.", "r²SCAN single point in our DFT code, 5 runs (257 atoms): 152 to 286 s each on 16 vCPUs (AMD EPYC, Intel Xeon).", "r²SCAN relaxation of a reaction's end in our DFT code, 8 runs (256 to 257 atoms): 165 to 1,458 s each on 16 vCPUs (AMD EPYC, AMD EPYC 9755, Intel Xeon, Intel Xeon 6975P-C).", "search of the reaction's routes with the learned potential PET-MAD (257 atoms): 991 s on 16 vCPUs (AMD EPYC).", "r²SCAN relaxation of a reaction's end in our DFT code, 2 runs (255 to 257 atoms): 23 to 24 s each on one H100.", "r²SCAN elastic band in our DFT code (257 atoms): 1,550 s on 32 vCPUs (AMD EPYC).", "r²SCAN single point with a search for lower states in our DFT code (255 atoms): 17 s on one H100.", "HSE06 relaxation in our DFT code (256 atoms): 28 s on one H100.", "HSE06 single point with a search for lower states in our DFT code (256 atoms): 52 s on one H200.", "HSE06 relaxation of a reaction's end in our DFT code (257 atoms): 756 s on 32 vCPUs (AMD EPYC).", "HSE06 relaxation of a reaction's end in our DFT code, 3 runs (255 to 257 atoms): 22 to 43 s each on one H100.", "HSE06 elastic band in our DFT code (257 atoms): 424 s on one H100.", "HSE06 single point with a search for lower states in our DFT code, 5 runs (255 to 257 atoms): 51 to 65 s each on one H100.", "HISS single point with a search for lower states in our DFT code, 5 runs (255 to 257 atoms): 65 to 79 s each on one H100.", "HISS single point with a search for lower states in our DFT code (256 atoms): 79 s on one H200.", "RPBE single point with a search for lower states in our DFT code, 4 runs (256 to 257 atoms): 96 to 233 s each on 32 vCPUs (AMD EPYC, Intel Xeon).", "RPBE single point with a search for lower states in our DFT code, 2 runs (255 to 256 atoms): 12 to 15 s each on one H100.", "r²SCAN+rVV10 single point with a search for lower states in our DFT code, 4 runs (256 to 257 atoms): 183 to 730 s each on 32 vCPUs (AMD EPYC, Intel Xeon).", "r²SCAN+rVV10 single point with a search for lower states in our DFT code, 2 runs (255 to 256 atoms): 14 to 17 s each on one H100.", "LC-ωPBE single point with a search for lower states in our DFT code, 6 runs (255 to 257 atoms): 104 to 280 s each on one H100.", "r²SCAN displacements of hydrogen in our DFT code, 3 runs (257 atoms): 526 to 1,501 s each on 16 vCPUs (AMD EPYC, AMD EPYC 9755, Intel Xeon)."]}